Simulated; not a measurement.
{"material": "an amorphous solid of 32.9% BaO, 13.3% Bi₂O₃, 53.8% SiO₂ by moles", "nominal_atomic_percent": {"Ba": 11.19, "Bi": 9.08, "O": 61.42, "Si": 18.3}, "how_its_cells_were_made": "The learned potential PET-MAD-S 1.6 cooled 6 melts of about 98 atoms (starting temperature 4000 to 4500 K) at 87 to 99 K/ps, with its pressure corrected to DFT's, to 45% of their starting temperature, and then to 300 K in a few ps. VASP, in r²SCAN+rVV10 without spin, then relaxed each glass's atoms and volume at 0 K. Springs kept the hot anions from pairing. So fast a quench leaves more disorder than a real glass has, and the composition may really crystallise or unmix.", "cells": 6, "density": {"method": "The volume that VASP's r²SCAN+rVV10 gave after the learned potential's quench.", "known_error": "It was 4% from the measured density (root mean square) in 45 oxide glasses and dense films.", "g_per_cm3": 5.1}, "thermal_conductivity": {"method": "Calculated by the harmonic theory of Allen and Feldman, in r²SCAN+rVV10 without spin, by our plane-wave PAW DFT code. That relaxed each cell's atoms again at its volume, to 0.003 eV/Å, and found its force constants by perturbation theory, at 500 eV and Γ. They were interpolated to 4×4×4 wavevectors, with the long-ranged forces of the Born charges. A mode's diffusivity sums its couplings to the others by the heat flux, and we gave that sum's delta function a Gaussian's standard deviation of 1 to 1.1 meV, which is four spacings of the lower half of the modes. The modes have Bose–Einstein statistics, and the structure is frozen at every temperature. Anharmonicity, the long free paths of sound waves, any electrons' heat and a film's interfaces are left out.", "known_error": "It usually reads low, and it failed its check on films. For about 55 bulk oxide glasses at room temperature, it gave a median 0.8 of the measured value, and 0.65 to 1.1 for eight in ten. About a quarter of those were measured as diffusivities, which we multiplied by our own heat capacities. For 19 oxide and nitride films the median was 0.8 too, but that range was 0.5 to 1.6, and it predicted the changes between one laboratory's films no better than assuming none. In–Zn and In–Ga–Zn oxides read 0.45 to 0.75, and no oxide of Hf or Zr could be checked. Other temperatures are nearly unchecked, and the cold values can be much lower still, as Si₃N₄'s was at 100 K.", "numerical_tests": "In tests on three to fourteen oxide cells each, other k-points, a higher cutoff or HSE06 moved the value at 300 K by under 2%. Twice the atoms moved Al₂O₃'s by 2%, and SiO₂'s by −1 ± 8%. VASP's force constants, with our own sum, agreed within 3% in two cells.", "cautions": ["Some of these results are doubtful; see the notes after them."], "at_300_k_w_per_m_k": 0.444, "its_standard_error_over_the_cells": 0.006, "by_cell_at_300_k_w_per_m_k": {"1": 0.433, "2": 0.462, "3": 0.446, "4": 0.448, "5": 0.453, "6": 0.422}, "thermal_diffusivity_at_300_k_mm2_per_s": 0.241, "by_temperature_w_per_m_k": {"100 K": 0.279, "150 K": 0.345, "200 K": 0.389, "250 K": 0.42, "300 K": 0.444, "400 K": 0.476, "500 K": 0.497, "600 K": 0.51}, "notes_on_the_results": {"cautions": ["In cell 2, some interpolated modes away from Γ are imaginary, and are left out."]}}, "minimum_thermal_conductivity": {"method": "Cahill and Pohl's formula, for comparison, with the speeds of sound from Voigt's averages of VASP's r²SCAN+rVV10 elastic constants. For those a learned potential proposed how the ions follow a strain.", "known_error": "For about 75 oxides and nitrides, the value at 300 K was a median 1.0 times the measured one, and 0.7 to 1.6 for eight in ten. Such cells' Young's moduli average about a fifth under the measured ones, so the speeds are probably a tenth low.", "longitudinal_and_transverse_speeds_km_per_s": [3.81, 2.01], "at_300_k_w_per_m_k": 0.64, "at_high_temperature_w_per_m_k": 0.68}, "thermodynamics": {"method": "Our harmonic sums over the same r²SCAN+rVV10 modes of our DFT code, at constant volume.", "known_error": "They weren't checked against measurements. They leave out anharmonicity, expansion, the glass transition and the configurational entropy.", "heat_capacity_j_per_g_k": {"100 K": 0.181, "150 K": 0.244, "200 K": 0.292, "250 K": 0.331, "300 K": 0.361, "400 K": 0.405, "500 K": 0.433, "600 K": 0.451}, "vibrational_entropy_at_300_k_j_per_k_and_mole_of_atoms": 22.2, "zero_point_energy_mev_per_atom": 76.2}, "vibrations": {"method": "Our sums over the same harmonic r²SCAN+rVV10 modes and Allen–Feldman diffusivities of our DFT code, with the cells pooled. A participation ratio is 1 where all atoms share a mode's energy equally.", "known_error": "They weren't checked against measurements. In four cells of various glasses, VASP's wavenumbers agreed within about 5 cm⁻¹ (root mean square). So small a cell describes the lowest band poorly, and overstates a localised mode's participation ratio.", "columns": ["per cent of the modes", "their mean diffusivity in mm²/s", "per cent of the conductivity at 300 K", "their mean participation ratio at Γ", "per cent of the infrared intensity at Γ, by the Born charges of every cell"], "by_wavenumber_per_cm": {"0 to 100": [16.9, 0.386, 37.4, 0.2, 1.7], "100 to 200": [18.2, 0.257, 26.1, 0.36, 9.5], "200 to 300": [12.2, 0.208, 13.1, 0.31, 5.6], "300 to 400": [10.2, 0.181, 8.5, 0.29, 5.1], "400 to 500": [11.2, 0.18, 8.0, 0.31, 11.1], "500 to 600": [6.6, 0.133, 3.0, 0.22, 5.4], "600 to 700": [3.4, 0.056, 0.5, 0.12, 3.3], "700 to 800": [2.9, 0.048, 0.3, 0.11, 3.6], "800 to 900": [4.7, 0.062, 0.5, 0.08, 14.1], "900 to 1000": [7.9, 0.147, 1.5, 0.16, 26.7], "1000 to 1100": [5.5, 0.19, 1.1, 0.13, 12.5], "1100 to 1200": [0.5, 0.081, 0.0, 0.03, 1.4]}}, "dielectric_response": {"method": "Perturbation theory in r²SCAN+rVV10 by our DFT code, on a shifted 2×2×2 mesh, with the ions' part from the harmonic modes at Γ. One soft mode can dominate that part in a cell, so these are medians over every cell.", "known_error": "These weren't themselves checked against measurements. In 356 oxide cells both constants were a median 2% above those of a method in VASP, whose static constant erred by about 25% against measured oxides. That one was 1.6 to 1.8 times too high for five of nine films with much La or Zr, and only 0.4 to 0.6 of the four highest measured constants, those of Nb₂O₅, SrTa₂O₆, LaLuO₃ and a bismuth borate.", "electronic_dielectric_constant": 3.22, "static_dielectric_constant": 12.9, "mean_born_charges_e": {"Ba": 2.73, "Bi": 3.58, "O": -1.97, "Si": 3.18}}, "run_times": ["r²SCAN+rVV10 relaxation, perturbation theory with a field and Allen–Feldman sums in our DFT code, 6 runs (96 to 101 atoms): 476 to 650 s each on 16 vCPUs (AMD EPYC)."]}